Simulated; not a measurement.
{"formula": "ScMo2Mn9", "space_group": "C2", "property": "magnetic ground state among collinear orders", "method": {"name": "r²SCAN", "program": "dft", "known_error": "On metals of V to Ni other than oxides and halides in our tests, it told rightly whether a magnet has a net moment or is an antiferromagnet in 82 of 96, made strong magnets' net moments 14% too large on average, and gave moments to 13 of 22 that have no magnetic order. Its competing phases and elements may have used any of our builds. Put on one zero, their energies agreed within 0.13 meV per atom in nine of ten, but about one magnetic run in fifty ended in another state."}, "notes": ["The moments are spins alone, and a site's is that within a sphere whose radius is about 0.4 of its atom's shortest bond.", "A label such as Mn1 counts that element's sites, in the structure's order.", "Plain r²SCAN's moments in the antiferromagnetic metals that we tested were about right where the measured ones are large, but 1 to 2 μB too high where those are about 2 μB or less. Plain r²SCAN also gives moments, small or large, to many metals that have no magnetic order.", "r²SCAN's large moments on Mn made several metals' volumes over 5% too large in our tests."], "caution": "Some of these results are doubtful; see the notes after them.", "values": {"magnetic_order": "antiferromagnetic", "kind_of_order_is_decided_in_this_method": true, "net_moment_μB_per_formula_unit": 0.0, "site_moments_μB": {"Mo": [0.09, -0.09], "Mn1": [2.97, -2.97], "Mn4": [3.38, -3.38], "Mn5": [3.06, -3.06], "Mn3": [3.17, -3.17], "Mn2": [3.08, -3.08]}, "list_of_orders": [{"order": "the ground state's order (spins opposed in 2/3 of the Mn–Mn pairs at 2.41 Å, 2/3 at 2.50 Å, 2/3 at 2.93 Å and 1/3 at 4.08 Å)", "energy_meV_per_magnetic_atom": -8.1}, {"order": "spins opposed in all of the Mn–Mn pairs at 2.41 Å, 2/3 at 2.50 Å, 1/3 at 2.93 Å and none at 4.08 Å (0.2 μB on Mo)", "energy_meV_per_magnetic_atom": -7.2}, {"order": "spins opposed in all of the Mn–Mn pairs at 2.41 Å, none at 2.50 Å, none at 2.93 Å and none at 4.08 Å (0.4 μB on Mo)", "energy_meV_per_magnetic_atom": 0}, {"order": "spins opposed in 5/6 of the Mn–Mn pairs at 2.41 Å, 1/3 at 2.50 Å, none at 2.93 Å and 1/3 at 4.08 Å (0.4 μB on only half of the Mo)", "energy_meV_per_magnetic_atom": 19.0}]}, "structure": {"cell": {"a": 8.671, "b": 5.001, "c": 8.621, "beta": 109.37}, "sites": [["Sc", "2a", 0, 0, 0], ["Mo", "4c", 0.1473, 0.9783, 0.4403], ["Mn", "2b", 0, 0.5, 0.5], ["Mn", "4c", 0.086, 0.4596, 0.2565], ["Mn", "4c", 0.1612, 0.2144, 0.7381], ["Mn", "4c", 0.1659, 0.5158, 0.9971], ["Mn", "4c", 0.1696, 0.7288, 0.7362]], "relaxed_in": "r²SCAN", "starting_structure": "a calculated one from the Alexandria database"}, "ground_state": {"method": "r²SCAN", "program": "dft", "energy_above_hull_meV_per_atom": 132}, "notes_on_the_results": {"notes": ["By their coarse meshes of k-points, the list's energies can be several meV off.", "The crystal's relaxation began in space group R-3m with 12 atoms in the primitive cell, and didn't keep that symmetry.", "Spins are opposed in all of the Mn1–Mn5 pairs at 2.37 Å and in all of the Mn2–Mn5 pairs at 2.40 Å.", "This is the lowest state found from 58 collinear starts. The list's distances and energies, per Mn, are from rougher runs with fewer k-points, on the structure relaxed from parallel spins. With the two compared states relaxed and with the full k-points, this state lies 65 meV per Mn below the state that parallel spins led to. Some spins of a parallel start turned over by themselves, so there is no relaxed parallel state to compare with. The list leaves out further states, from +23 up.", "By our own fit to the orders' energies, the couplings compete. So a non-collinear order, which this search leaves out, may be lower.", "This order ends lower than in the list, after a relaxation that strains the crystal by up to 1.8% and shifts atoms by up to 0.17 Å."]}}